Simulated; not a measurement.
{"formula": "CaGa5", "space_group": "I4/mmm", "property": "plasma frequency and Fermi velocity", "method": {"name": "r²SCAN", "program": "The DFT code and BoltzTraP2 26.3.1", "known_error": "In our tests on 28 metals, its plasma frequencies missed the measured ones by 13% in the median and were mostly too high, most of all in the magnets Fe and FeSn, at 1.7 and 2.6 times the measured."}, "notes": ["BoltzTraP2 interpolated the bands from 1368 irreducible k-points. The sums over the Fermi surface are at 300 K, without spin–orbit coupling. The plasma frequency is Drude's, unscreened. All electrons are taken to have one mean free path λ, which isn't calculated. Correlations that make electrons heavier are left out."], "values": {"plasma_frequency_eV": 5.16, "rms_fermi_velocity_1e5_m_per_s": 9.46, "resistivity_times_mean_free_path_1e-16_ohm_m2": 18.9, "lowest_plasma_frequency_eV": 1.46, "highest_plasma_frequency_eV": 6.23, "resistivity_times_mean_free_path_along_best_axis_1e-16_ohm_m2": 13.2, "resistivity_times_mean_free_path_along_worst_axis_1e-16_ohm_m2": 135}, "structure": {"cell": {"a": 4.302, "c": 25.858}, "sites": [["Ca", "4e", 0, 0, 0.1492], ["Ga", "4d", 0, 0.5, 0.25], ["Ga", "4e", 0, 0, 0.3051], ["Ga", "4e", 0, 0, 0.4], ["Ga", "8g", 0, 0.5, 0.0473]], "relaxed_in": "r²SCAN", "starting_structure": "a calculated one, made by putting other elements into a structure from the Materials Project or the Crystallography Open Database and relaxing it with the learned potential PET-OMat"}, "ground_state": {"method": "r²SCAN", "program": "dft", "energy_above_hull_meV_per_atom": 9, "magnetic_order": "none"}, "notes_on_the_results": {"notes": ["The plasma frequency is 6.23 eV in the ab plane and 1.46 along c, with a root mean square of 5.16. On their own k-mesh, these sums have 0.23 states per eV and atom at the Fermi level.", "The resistivity times λ is 13.2 × 10⁻¹⁶ Ω m² in the ab plane and 135 along c, with a harmonic mean of 18.9."]}, "run_times": {"this_property": ["r²SCAN single point with band energies (12 atoms, 243 k-points, bands at 45 k-points): 25 s on 4 vCPUs (AMD EPYC).", "r²SCAN single point with band energies, 8 runs (12 atoms, 243 k-points): from 12 s (bands at 108 k-points) to 43 s (bands at 1,368 k-points) on 16 vCPUs (AMD EPYC), summing to 3.4 min.", "BoltzTraP2, band interpolation and Boltzmann transport, 5 runs (12 atoms, 5 bands): from 5 s (45 irreducible k-points) to 14 s (1,368 irreducible k-points) on 4 vCPUs (Intel Xeon), summing to 40 s.", "Together these used 58 vCPU-minutes."]}}